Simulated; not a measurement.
{"formula": "La2Pd5Si2", "space_group": "P4/mmm", "property": "electric field gradients and quadrupole couplings", "method": {"name": "r²SCAN", "program": "our DFT code", "known_error": "In our tests on 74 crystals, 83 quadrupole couplings of various elements lay typically 10% from the measured ones, and within 25% four times in five, though small ones can be far off."}, "notes": ["The gradients are for atoms at rest. Vzz is the tensor's principal value of largest size. A coupling is the size of eQVzz/h, for the isotope's tabulated quadrupole moment Q (Stone, IAEA, INDC(NDS)-0833, 2021). A site's number counts its element's sites in the structure's order."], "caution": "Some of these results are doubtful; see the notes after them.", "structure": {"cell": {"a": 4.312, "c": 8.954}, "sites": [["La", "1a", 0, 0, 0], ["La", "1b", 0, 0, 0.5], ["Pd", "1c", 0.5, 0.5, 0], ["Pd", "4i", 0, 0.5, 0.2321], ["Si", "2h", 0.5, 0.5, 0.3634]], "relaxed_in": "r²SCAN", "starting_structure": "a calculated one from the Alexandria database"}, "values": {"sites": {"La1": {"Vzz_1e21_V_per_m2": 1.11, "asymmetry": 0.0, "Vzz_axis": "along c", "isotope": "139La", "quadrupole_coupling_size_MHz": 5.53, "highest_NQR_line_MHz": 1.18}, "La2": {"Vzz_1e21_V_per_m2": -3.45, "asymmetry": 0.0, "Vzz_axis": "along c", "isotope": "139La", "quadrupole_coupling_size_MHz": 17.2, "highest_NQR_line_MHz": 3.68}, "Pd1": {"Vzz_1e21_V_per_m2": -7.92, "asymmetry": 0.0, "isotope": "105Pd", "quadrupole_coupling_size_MHz": 126, "highest_NQR_line_MHz": 37.9}, "Pd2": {"Vzz_1e21_V_per_m2": -6.41, "asymmetry": 0.23, "isotope": "105Pd", "quadrupole_coupling_size_MHz": 102, "highest_NQR_line_MHz": 30.4}, "Si": {"Vzz_1e21_V_per_m2": 2.69, "asymmetry": 0.0}}}, "ground_state": {"method": "r²SCAN", "program": "our DFT code", "energy_above_hull_meV_per_atom": 24, "magnetic_order": "none"}, "notes_on_the_results": {"notes": ["The gradient at Pd1 and Pd2 is what is left of large parts that cancel. In our repeats of gradients over 0.3 × 10²¹ V/m² that passed our other checks, our DFT code's and VASP's sizes differed by over a quarter at 3 of 36 sites of Pd and 12 of 55 of Pt.", "At Pd1, Pd2 and Si, a coarser mesh of k-points may change the gradient by up to a quarter, or by 0.04 × 10²¹ V/m² where it is small."]}, "run_times": {"this_property": ["Our DFT code, r²SCAN single point with electric field gradients (9 atoms, 2,352 k-points): 13 s on 16 vCPUs (AMD EPYC).", "Our DFT code, r²SCAN single point with electric field gradients (9 atoms, 1,152 k-points): 33 s on 4 vCPUs (AMD EPYC).", "Together these used 5.7 vCPU-minutes."]}}